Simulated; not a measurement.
{"series": "Responses to fields and strains: Fluorite oxides with 4 V on cation sites and 4 N on anion sites, in a cell of 32 formula units, stress-free", "what_changes": "the host", "about": "These values are gathered from the members' own records, and the series may have further members that aren't given here. A pair of members is compared in the methods that have both. The methods disagree on it if two put it in opposite orders, each by more than any stated margin, and it's otherwise too close to tell if one is within that margin. Signs are counted likewise. A percentage is null where the mean size is within the margin. Agreement between methods doesn't show that they're right.", "quantities": [{"quantity": "the polar phase's mean static permittivity", "methods_and_checks": ["DFT, for one domain at 0 K, from structures that the learned potential PET-MAD proposed. Each functional has its own relaxations. Against measurements, the static permittivity of stress-free cells in r²SCAN+rVV10 had errors of −31 to +145% (8 values) in HfO2 and its alloys and −11 to +27% (6 values) in ZrO2 and its alloys."], "members": [{"member": "Hf0.5Zr0.5O2", "note": "In r²SCAN and HSE06 the polar cell lies 27 to 30% of the way from the pure phase to the tetragonal phase, so its piezoelectric constants can be far from an undistorted one's.", "r²SCAN+rVV10": 28.1, "r²SCAN": 28.6, "PBEsol": 29.8, "LDA": 27.5, "HSE06": 27.7}, {"member": "HfO2", "r²SCAN+rVV10": 25.5, "r²SCAN": 25.9, "PBEsol": 26.7, "LDA": 28.4, "HSE06": 25.5}, {"member": "ZrO2", "note": "In r²SCAN+rVV10, r²SCAN and HSE06 the polar cell lies 26 to 30% of the way from the pure phase to the tetragonal phase, so its piezoelectric constants can be far from an undistorted one's. Of two searches for the stress-free polar phase, before any neutral vacancy was added, the less distorted cell was kept, which lay 26% of the way to another phase or variant. The other, at 28%, was 5 meV per formula unit lower in r²SCAN+rVV10.", "r²SCAN+rVV10": 29.6, "r²SCAN": 29.8, "PBEsol": 31.0, "LDA": 31.8, "HSE06": 28.4}], "agreement": {"margin": 0.3, "all methods": {"on_each_member's_sign": {"agree": 3, "disagree": 0}, "on_each_pair's_order": {"agree": 2, "disagree": 1}}, "r²SCAN against r²SCAN+rVV10": {"on_each_member's_sign": {"agree": 3, "disagree": 0}, "on_each_pair's_order": {"agree": 3, "disagree": 0}, "mean_difference": 0.367, "mean_absolute_difference_as_percent_of_the_mean_size": 1.3, "mean_absolute_difference_in_changes_between_members_as_percent_of_their_mean_size": 7.3}, "PBEsol against r²SCAN+rVV10": {"on_each_member's_sign": {"agree": 3, "disagree": 0}, "on_each_pair's_order": {"agree": 3, "disagree": 0}, "mean_difference": 1.43, "mean_absolute_difference_as_percent_of_the_mean_size": 5.2, "mean_absolute_difference_in_changes_between_members_as_percent_of_their_mean_size": 12.2}, "LDA against r²SCAN+rVV10": {"on_each_member's_sign": {"agree": 3, "disagree": 0}, "on_each_pair's_order": {"agree": 2, "disagree": 1}, "mean_difference": 1.5, "mean_absolute_difference_as_percent_of_the_mean_size": 6.9, "mean_absolute_difference_in_changes_between_members_as_percent_of_their_mean_size": 85.4}, "HSE06 against r²SCAN+rVV10": {"on_each_member's_sign": {"agree": 3, "disagree": 0}, "on_each_pair's_order": {"agree": 3, "disagree": 0}, "mean_difference": -0.533, "mean_absolute_difference_as_percent_of_the_mean_size": 1.9, "mean_absolute_difference_in_changes_between_members_as_percent_of_their_mean_size": 29.3}}}, {"quantity": "the polar phase's e33, in C/m²", "methods_and_checks": ["DFT, for one domain at 0 K, from structures that the learned potential PET-MAD proposed. Each functional has its own relaxations. Signs are for an axis along the polarisation, as counted from the fluorite structure. This quantity wasn't checked against measurements in HfO2 or ZrO2."], "members": [{"member": "Hf0.5Zr0.5O2", "note": "In r²SCAN and HSE06 the polar cell lies 27 to 30% of the way from the pure phase to the tetragonal phase, so its piezoelectric constants can be far from an undistorted one's.", "r²SCAN+rVV10": -2.04, "r²SCAN": -2.06, "PBEsol": -1.97, "LDA": -2.13, "HSE06": -2.23}, {"member": "HfO2", "r²SCAN+rVV10": -1.99, "r²SCAN": -2.0, "PBEsol": -1.88, "LDA": -2.65, "HSE06": -2.28}, {"member": "ZrO2", "note": "In r²SCAN+rVV10, r²SCAN and HSE06 the polar cell lies 26 to 30% of the way from the pure phase to the tetragonal phase, so its piezoelectric constants can be far from an undistorted one's. Of two searches for the stress-free polar phase, before any neutral vacancy was added, the less distorted cell was kept, which lay 26% of the way to another phase or variant. The other, at 28%, was 5 meV per formula unit lower in r²SCAN+rVV10.", "r²SCAN+rVV10": -1.67, "r²SCAN": -1.55, "PBEsol": -1.61, "LDA": -2.27, "HSE06": -1.57}], "agreement": {"margin": 0.015, "all methods": {"on_each_member's_sign": {"agree": 3, "disagree": 0}, "on_each_pair's_order": {"agree": 1, "disagree": 2}}, "r²SCAN against r²SCAN+rVV10": {"on_each_member's_sign": {"agree": 3, "disagree": 0}, "on_each_pair's_order": {"agree": 3, "disagree": 0}, "mean_difference": 0.03, "mean_absolute_difference_as_percent_of_the_mean_size": 2.6, "mean_absolute_difference_in_changes_between_members_as_percent_of_their_mean_size": 37.8}, "PBEsol against r²SCAN+rVV10": {"on_each_member's_sign": {"agree": 3, "disagree": 0}, "on_each_pair's_order": {"agree": 3, "disagree": 0}, "mean_difference": 0.08, "mean_absolute_difference_as_percent_of_the_mean_size": 4.2, "mean_absolute_difference_in_changes_between_members_as_percent_of_their_mean_size": 13.5}, "LDA against r²SCAN+rVV10": {"on_each_member's_sign": {"agree": 3, "disagree": 0}, "on_each_pair's_order": {"agree": 1, "disagree": 2}, "mean_difference": -0.45, "mean_absolute_difference_as_percent_of_the_mean_size": 23.7, "mean_absolute_difference_in_changes_between_members_as_percent_of_their_mean_size": 154.1}, "HSE06 against r²SCAN+rVV10": {"on_each_member's_sign": {"agree": 3, "disagree": 0}, "on_each_pair's_order": {"agree": 2, "disagree": 1}, "mean_difference": -0.127, "mean_absolute_difference_as_percent_of_the_mean_size": 10.2, "mean_absolute_difference_in_changes_between_members_as_percent_of_their_mean_size": 105.4}}}, {"quantity": "the polar phase's d33 with its plane clamped, in pm/V", "methods_and_checks": ["DFT, for one domain at 0 K, from structures that the learned potential PET-MAD proposed. Each functional has its own relaxations. Signs are for an axis along the polarisation, as counted from the fluorite structure. This quantity wasn't checked against measurements in HfO2 or ZrO2."], "members": [{"member": "Hf0.5Zr0.5O2", "note": "In r²SCAN and HSE06 the polar cell lies 27 to 30% of the way from the pure phase to the tetragonal phase, so its piezoelectric constants can be far from an undistorted one's. The polar phase's softest strain has a modulus of 42 GPa in r²SCAN+rVV10, 36 GPa in r²SCAN, 36 GPa in PBEsol, 54 GPa in LDA and 30 GPa in HSE06, so the constants d that involve it are uncertain.", "r²SCAN+rVV10": -5.71, "r²SCAN": -5.85, "PBEsol": -5.86, "LDA": -5.94, "HSE06": -6.37}, {"member": "HfO2", "r²SCAN+rVV10": -5.38, "r²SCAN": -5.64, "PBEsol": -5.35, "LDA": -8.73, "HSE06": -6.61}, {"member": "ZrO2", "note": "In r²SCAN+rVV10, r²SCAN and HSE06 the polar cell lies 26 to 30% of the way from the pure phase to the tetragonal phase, so its piezoelectric constants can be far from an undistorted one's. Of two searches for the stress-free polar phase, before any neutral vacancy was added, the less distorted cell was kept, which lay 26% of the way to another phase or variant. The other, at 28%, was 5 meV per formula unit lower in r²SCAN+rVV10.", "r²SCAN+rVV10": -4.55, "r²SCAN": -4.31, "PBEsol": -4.61, "LDA": -7.73, "HSE06": -4.38}], "agreement": {"margin": 0.05, "all methods": {"on_each_member's_sign": {"agree": 3, "disagree": 0}, "on_each_pair's_order": {"agree": 1, "disagree": 2}}, "r²SCAN against r²SCAN+rVV10": {"on_each_member's_sign": {"agree": 3, "disagree": 0}, "on_each_pair's_order": {"agree": 3, "disagree": 0}, "mean_difference": -0.0533, "mean_absolute_difference_as_percent_of_the_mean_size": 4.1, "mean_absolute_difference_in_changes_between_members_as_percent_of_their_mean_size": 43.1}, "PBEsol against r²SCAN+rVV10": {"on_each_member's_sign": {"agree": 3, "disagree": 0}, "on_each_pair's_order": {"agree": 3, "disagree": 0}, "mean_difference": -0.06, "mean_absolute_difference_as_percent_of_the_mean_size": 1.5, "mean_absolute_difference_in_changes_between_members_as_percent_of_their_mean_size": 15.5}, "LDA against r²SCAN+rVV10": {"on_each_member's_sign": {"agree": 3, "disagree": 0}, "on_each_pair's_order": {"agree": 1, "disagree": 2}, "mean_difference": -2.25, "mean_absolute_difference_as_percent_of_the_mean_size": 43.2, "mean_absolute_difference_in_changes_between_members_as_percent_of_their_mean_size": 269.0}, "HSE06 against r²SCAN+rVV10": {"on_each_member's_sign": {"agree": 3, "disagree": 0}, "on_each_pair's_order": {"agree": 2, "disagree": 1}, "mean_difference": -0.573, "mean_absolute_difference_as_percent_of_the_mean_size": 13.2, "mean_absolute_difference_in_changes_between_members_as_percent_of_their_mean_size": 120.7}}}, {"quantity": "the tetragonal phase's mean static permittivity", "methods_and_checks": ["DFT, for one domain at 0 K, from structures that the learned potential PET-MAD proposed. Each functional has its own relaxations. Against measurements, the static permittivity of stress-free cells in r²SCAN+rVV10 had errors of −31 to +145% (8 values) in HfO2 and its alloys and −11 to +27% (6 values) in ZrO2 and its alloys."], "members": [{"member": "Hf0.5Zr0.5O2", "note": "In every method the tetragonal cell has distorted with the cell's own period, and only 43 to 68% of the Hf and Zr that could have eight bonds keep them. That can halve its permittivity.", "r²SCAN+rVV10": 37.1, "r²SCAN": 37.8, "PBEsol": 38.8, "LDA": 38.9, "HSE06": 36.4}, {"member": "HfO2", "note": "In every method the tetragonal cell has distorted with the cell's own period, and only 39 to 43% of the Hf and Zr that could have eight bonds keep them. That can halve its permittivity.", "r²SCAN+rVV10": 34.3, "r²SCAN": 35.6, "PBEsol": 34.6, "LDA": 31.7, "HSE06": 34.8}, {"member": "ZrO2", "note": "In every method the tetragonal cell has distorted with the cell's own period, and only 39 to 64% of the Hf and Zr that could have eight bonds keep them. That can halve its permittivity.", "r²SCAN+rVV10": 37.0, "r²SCAN": 37.4, "PBEsol": 36.5, "LDA": 36.8, "HSE06": 34.7}], "agreement": {"margin": 0.4, "all methods": {"on_each_member's_sign": {"agree": 3, "disagree": 0}, "on_each_pair's_order": {"agree": 1, "disagree": 0, "too_close_to_tell": 2}}, "r²SCAN against r²SCAN+rVV10": {"on_each_member's_sign": {"agree": 3, "disagree": 0}, "on_each_pair's_order": {"agree": 2, "disagree": 0, "too_close_to_tell": 1}, "mean_difference": 0.8, "mean_absolute_difference_as_percent_of_the_mean_size": 2.2, "mean_absolute_difference_in_changes_between_members_as_percent_of_their_mean_size": 32.1}, "PBEsol against r²SCAN+rVV10": {"on_each_member's_sign": {"agree": 3, "disagree": 0}, "on_each_pair's_order": {"agree": 2, "disagree": 0, "too_close_to_tell": 1}, "mean_difference": 0.5, "mean_absolute_difference_as_percent_of_the_mean_size": 2.3, "mean_absolute_difference_in_changes_between_members_as_percent_of_their_mean_size": 78.6}, "LDA against r²SCAN+rVV10": {"on_each_member's_sign": {"agree": 3, "disagree": 0}, "on_each_pair's_order": {"agree": 2, "disagree": 0, "too_close_to_tell": 1}, "mean_difference": -0.333, "mean_absolute_difference_as_percent_of_the_mean_size": 4.2, "mean_absolute_difference_in_changes_between_members_as_percent_of_their_mean_size": 157.1}, "HSE06 against r²SCAN+rVV10": {"on_each_member's_sign": {"agree": 3, "disagree": 0}, "on_each_pair's_order": {"agree": 1, "disagree": 0, "too_close_to_tell": 2}, "mean_difference": -0.833, "mean_absolute_difference_as_percent_of_the_mean_size": 3.2, "mean_absolute_difference_in_changes_between_members_as_percent_of_their_mean_size": 100.0}}}, {"quantity": "the monoclinic phase's mean static permittivity", "methods_and_checks": ["DFT, for one domain at 0 K, from structures that the learned potential PET-MAD proposed. Each functional has its own relaxations. Against measurements, the static permittivity of stress-free cells in r²SCAN+rVV10 had errors of −31 to +145% (8 values) in HfO2 and its alloys and −11 to +27% (6 values) in ZrO2 and its alloys."], "members": [{"member": "Hf0.5Zr0.5O2", "r²SCAN+rVV10": 20.2, "r²SCAN": 20.7, "PBEsol": 22.6, "LDA": 20.1, "HSE06": 19.8}, {"member": "HfO2", "r²SCAN+rVV10": 21.2, "r²SCAN": 20.4, "PBEsol": 20.7, "LDA": 19.8, "HSE06": 18.9}, {"member": "ZrO2", "r²SCAN+rVV10": 21.3, "r²SCAN": 21.8, "PBEsol": 22.4, "LDA": 26.2, "HSE06": 20.8}], "agreement": {"margin": 0.2, "all methods": {"on_each_member's_sign": {"agree": 3, "disagree": 0}, "on_each_pair's_order": {"agree": 0, "disagree": 1, "too_close_to_tell": 2}}, "r²SCAN against r²SCAN+rVV10": {"on_each_member's_sign": {"agree": 3, "disagree": 0}, "on_each_pair's_order": {"agree": 1, "disagree": 1, "too_close_to_tell": 1}, "mean_difference": 0.0667, "mean_absolute_difference_as_percent_of_the_mean_size": 2.9, "mean_absolute_difference_in_changes_between_members_as_percent_of_their_mean_size": 118.2}, "PBEsol against r²SCAN+rVV10": {"on_each_member's_sign": {"agree": 3, "disagree": 0}, "on_each_pair's_order": {"agree": 0, "disagree": 1, "too_close_to_tell": 2}, "mean_difference": 1.0, "mean_absolute_difference_as_percent_of_the_mean_size": 6.4, "mean_absolute_difference_in_changes_between_members_as_percent_of_their_mean_size": 263.6}, "LDA against r²SCAN+rVV10": {"on_each_member's_sign": {"agree": 3, "disagree": 0}, "on_each_pair's_order": {"agree": 1, "disagree": 1, "too_close_to_tell": 1}, "mean_difference": 1.13, "mean_absolute_difference_as_percent_of_the_mean_size": 10.2, "mean_absolute_difference_in_changes_between_members_as_percent_of_their_mean_size": 572.7}, "HSE06 against r²SCAN+rVV10": {"on_each_member's_sign": {"agree": 3, "disagree": 0}, "on_each_pair's_order": {"agree": 1, "disagree": 1, "too_close_to_tell": 1}, "mean_difference": -1.07, "mean_absolute_difference_as_percent_of_the_mean_size": 5.1, "mean_absolute_difference_in_changes_between_members_as_percent_of_their_mean_size": 172.7}}}]}